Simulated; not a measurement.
{"formula": "Sr2Cu3ZnSb4", "space_group": "P-4m2", "property": "electric field gradients and quadrupole couplings", "method": {"name": "r²SCAN", "program": "dft", "known_error": "In our tests on 74 crystals, 83 quadrupole couplings of various elements lay typically 10% from the measured ones, and within 25% four times in five, though small ones can be far off."}, "notes": ["The gradients are for atoms at rest. Vzz is the tensor's principal value of largest size. A coupling is the size of eQVzz/h, for the isotope's tabulated quadrupole moment Q (Stone, IAEA, INDC(NDS)-0833, 2021). A site's number counts its element's sites in the structure's order.", "Spin–orbit coupling is left out, which can move the gradients at and beside Sb. In our tests it moved some heavy elements' by next to nothing, and Bi's in Bi₂Se₃ by over half."], "caution": "Some of these results are doubtful; see the notes after them.", "structure": {"cell": {"a": 4.613, "c": 10.832}, "sites": [["Sr", "2g", 0, 0.5, 0.2478], ["Cu", "1a", 0, 0, 0], ["Cu", "2g", 0, 0.5, 0.6278], ["Zn", "1b", 0.5, 0.5, 0], ["Sb", "1c", 0.5, 0.5, 0.5], ["Sb", "1d", 0, 0, 0.5], ["Sb", "2g", 0, 0.5, 0.8649]], "relaxed_in": "r²SCAN", "starting_structure": "a calculated one from the Alexandria database"}, "values": {"sites": {"Sr": {"Vzz_1e21_V_per_m2": 1.72, "asymmetry": 0.47, "isotope": "87Sr", "quadrupole_coupling_size_MHz": 12.7, "highest_NQR_line_MHz": 2.08}, "Cu1": {"Vzz_1e21_V_per_m2": -1.32, "asymmetry": 0.0, "Vzz_axis": "along c", "isotope": "63Cu", "quadrupole_coupling_size_MHz": 7.04, "highest_NQR_line_MHz": 3.52}, "Cu2": {"Vzz_1e21_V_per_m2": -2.01, "asymmetry": 0.25, "Vzz_axis": "along c (towards a neighbouring Sb)", "isotope": "63Cu", "quadrupole_coupling_size_MHz": 10.7, "highest_NQR_line_MHz": 5.39}, "Zn": {"Vzz_1e21_V_per_m2": -1.27, "asymmetry": 0.0, "isotope": "67Zn", "quadrupole_coupling_size_MHz": 3.73, "highest_NQR_line_MHz": 1.12}, "Sb1": {"Vzz_1e21_V_per_m2": -25.6, "asymmetry": 0.0, "isotope": "121Sb", "quadrupole_coupling_size_MHz": 336, "highest_NQR_line_MHz": 101}, "Sb2": {"Vzz_1e21_V_per_m2": -26.8, "asymmetry": 0.0, "isotope": "121Sb", "quadrupole_coupling_size_MHz": 352, "highest_NQR_line_MHz": 105}, "Sb3": {"Vzz_1e21_V_per_m2": 6.78, "asymmetry": 0.71, "isotope": "121Sb", "quadrupole_coupling_size_MHz": 89.0, "highest_NQR_line_MHz": 24.7}}}, "ground_state": {"method": "r²SCAN", "program": "dft", "energy_above_hull_meV_per_atom": 21, "magnetic_order": "none"}, "notes_on_the_results": {"notes": ["By Löwdin's projections, Cu1's d orbitals hold 9.83 electrons, and dxy + dx²−y² − (dxz + dyz)/2 − dz² is 0.00, with z along the axis of Vzz; Cu2's d orbitals hold 9.77 electrons, and dxy + dx²−y² − (dxz + dyz)/2 − dz² is −0.01, with z along the axis of Vzz. These counts move charge from anions to cations, so they compare only between sites with like neighbours, and to about 0.03 electron. A positive imbalance makes Vzz more positive, but uneven p orbitals, which aren't counted, often outweigh it.", "At Sr, Zn, Sb1, Sb2 and Sb3, a coarser mesh of k-points may change the gradient by up to a quarter, or by 0.04 × 10²¹ V/m² where it is small."]}, "run_times": {"this_property": ["r²SCAN single point with electric field gradients (10 atoms, 1,690 k-points): 33 s on 16 vCPUs (AMD EPYC).", "r²SCAN single point with electric field gradients (10 atoms, 784 k-points): 60 s on 4 vCPUs (AMD EPYC).", "r²SCAN single point (10 atoms, 384 k-points): 54 s on 4 vCPUs (AMD EPYC).", "Together these used 16 vCPU-minutes."]}}